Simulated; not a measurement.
{"formula": "C14H8Br2S2", "space_group": "C2/c", "property": "electric field gradients and quadrupole couplings", "method": {"name": "r²SCAN+rVV10", "program": "dft", "known_error": "In our tests on 74 crystals, 83 quadrupole couplings of various elements lay typically 10% from the measured ones, and within 25% four times in five, though small ones can be far off."}, "notes": ["The gradients are for atoms at rest. Vzz is the tensor's principal value of largest size. A coupling is the size of eQVzz/h, for the isotope's tabulated quadrupole moment Q (Stone, IAEA, INDC(NDS)-0833, 2021). A site's number counts its element's sites in the structure's order.", "Our tests had no ²H. Where water or a CH₃, NH₃ or NH₄ group turns, a measured coupling is an average, and can be far smaller.", "The remaining notes are on the crystal's structure and ground state.", "In a crystal of molecules, the gap in r²SCAN+rVV10 was typically 35 to 45% narrower than by G₀W₀ in our tests."], "caution": "Some of these results are doubtful; see the notes after them.", "values": {"sites": {"C1": {"Vzz_1e21_V_per_m2": 2.37, "asymmetry": 0.82}, "C2": {"Vzz_1e21_V_per_m2": -2.5, "asymmetry": 0.38}, "C3": {"Vzz_1e21_V_per_m2": 1.42, "asymmetry": 0.48}, "C4": {"Vzz_1e21_V_per_m2": 2.43, "asymmetry": 0.31}, "C5": {"Vzz_1e21_V_per_m2": -3.25, "asymmetry": 0.81}, "C6": {"Vzz_1e21_V_per_m2": 2.99, "asymmetry": 0.08}, "C7": {"Vzz_1e21_V_per_m2": 2.16, "asymmetry": 0.34}, "H1": {"Vzz_1e21_V_per_m2": 2.65, "asymmetry": 0.02, "isotope": "2H", "quadrupole_coupling_size_MHz": 0.183, "highest_NQR_line_MHz": 0.138}, "H2": {"Vzz_1e21_V_per_m2": 2.84, "asymmetry": 0.07, "isotope": "2H", "quadrupole_coupling_size_MHz": 0.197, "highest_NQR_line_MHz": 0.151}, "H3": {"Vzz_1e21_V_per_m2": 2.86, "asymmetry": 0.06, "isotope": "2H", "quadrupole_coupling_size_MHz": 0.198, "highest_NQR_line_MHz": 0.151}, "H4": {"Vzz_1e21_V_per_m2": 2.89, "asymmetry": 0.08, "isotope": "2H", "quadrupole_coupling_size_MHz": 0.2, "highest_NQR_line_MHz": 0.154}, "S": {"Vzz_1e21_V_per_m2": -23.5, "asymmetry": 0.77, "isotope": "33S", "quadrupole_coupling_size_MHz": 39.4, "highest_NQR_line_MHz": 21.5}, "Br": {"Vzz_1e21_V_per_m2": 73.7, "asymmetry": 0.08, "Vzz_axis": "towards a neighbouring C", "isotope": "79Br", "quadrupole_coupling_size_MHz": 550, "highest_NQR_line_MHz": 275}}}, "structure": {"cell": {"a": 21.833, "b": 4.06, "c": 14.368, "beta": 103.54}, "sites": [["C", "8f", 0.0321, 0.1118, 0.2873], ["C", "8f", 0.0585, 0.1829, 0.6537], ["C", "8f", 0.0802, 0.0679, 0.7475], ["C", "8f", 0.0974, 0.3574, 0.6072], ["C", "8f", 0.1425, 0.1294, 0.7932], ["C", "8f", 0.1594, 0.416, 0.6555], ["C", "8f", 0.1824, 0.3039, 0.7487], ["H", "8f", 0.0477, 0.3625, 0.3077], ["H", "8f", 0.0797, 0.4471, 0.5349], ["H", "8f", 0.19, 0.4473, 0.12], ["H", "8f", 0.2304, 0.3557, 0.7865], ["S", "8f", 0.0197, 0.0798, 0.8985], ["Br", "8f", 0.1748, 0.0305, 0.4197]], "relaxed_in": "r²SCAN+rVV10", "starting_structure": "a measured one from the Crystallography Open Database"}, "ground_state": {"method": "r²SCAN+rVV10", "program": "dft", "energy_above_hull_meV_per_atom": 179, "magnetic_order": "none"}, "notes_on_the_results": {"notes": ["Among the atoms of Br, Vzz lies along 2 different directions.", "By Löwdin's projections, Br's p orbital along the axis of Vzz holds 1.21 electrons, and the two across it 1.94 each on average. These counts move charge from anions to cations, so they compare only between sites with like neighbours, and to about 0.03 electron. In our tests such counts followed large changes of a gradient, but not always those of about 10%.", "Where the asymmetry is near 1, Vzz's sign and axis say little."]}, "run_times": {"this_property": ["r²SCAN+rVV10 single point with electric field gradients (52 atoms, 81 k-points): 18 s on 16 vCPUs (AMD EPYC).", "r²SCAN+rVV10 single point (52 atoms, 81 k-points): 40 s on 16 vCPUs (AMD EPYC).", "Together these used 15 vCPU-minutes."]}}